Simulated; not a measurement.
{"formula": "TeF4", "space_group": "C2/c", "property": "refractive index and optical absorption", "method": {"name": "r²SCAN+rVV10 by independent particles, moved to HSE06's gap, without excitons, local fields, phonons or spin–orbit coupling", "program": "dft", "known_error": "In our tests on three crystals of molecules or rare-gas atoms the refractive index was 6 to 9% too high, partly because their relaxed cells are denser than the measured ones."}, "notes": ["Local fields, which are strong in a molecule or a molecular ion, would lower the index most along its bonds, and can halve the birefringence. If p, d or f levels of Te form a band edge, spin–orbit coupling mixes them, which can brighten a weak or forbidden transition, though not one that parity forbids, and can shrink the spread between polarisations.", "The onsets rest on HSE06's gap, which is too narrow in such crystals, and leave out excitons, which lower a real edge and so take back much of that error, or reverse it. In our two tests, that gap lay 0.3 and 0.4 eV above the measured edge of absorption.", "Coordinates of k are in the reciprocal axes of the conventional cell.", "The remaining notes are on the crystal's structure and ground state.", "In a crystal of molecules, the gap in r²SCAN+rVV10 was typically 35 to 45% narrower than by G₀W₀ in our tests."], "values": {"refractive_index_at_long_wavelengths": 1.59, "electronic_permittivity": 2.54, "refractive_index_at_589_nm": 1.61, "refractive_index_at_589_nm_by_polarisation": {"along b": 1.53, "nearly perpendicular to the bc plane": 1.62, "at 3° from c": 1.68}, "birefringence_at_long_wavelengths": 0.142, "birefringence_at_589_nm": 0.151, "abbe_number": 45, "onset_of_direct_absorption_at_1_per_μm_eV": 6.42, "onset_above_band_gap_eV": 0.89, "onset_of_direct_absorption_at_10_per_μm_eV": 6.54, "direct_absorption_at_589_nm_per_μm": 0, "efficiency_of_an_ideal_solar_cell_0.5_μm_thick_by_direct_absorption_percent": 0.0}, "structure": {"cell": {"a": 8.907, "b": 4.73, "c": 7.606, "beta": 100.12}, "sites": [["Te", "4e", 0, 0.0659, 0.25], ["F", "8f", 0.1136, 0.1542, 0.49], ["F", "8f", 0.1345, 0.3374, 0.1897]], "relaxed_in": "r²SCAN+rVV10", "starting_structure": "a calculated one from the Open Quantum Materials Database"}, "ground_state": {"method": "r²SCAN+rVV10", "program": "dft", "energy_above_hull_meV_per_atom": 53, "magnetic_order": "none"}, "notes_on_the_results": {"notes": ["Every transition is moved up by 1.00 eV, which makes the least direct gap 5.53 eV, as in HSE06. That is also its band gap.", "The transition across r²SCAN+rVV10's least direct gap, at the zone-boundary point k = (1, 0, 0), is forbidden or nearly so: its Kane energy 2|p|²/m is under 0.01 eV. The first transition at that point whose mean Kane energy is 1 eV or more lies 0.98 eV higher.", "Direct absorption that is under 1 per μm, but can still matter in a thick piece, begins at the least direct gap of 5.53 eV.", "Some polarisation reaches 1 per μm at 6.18 eV, and at 6.80 eV all of them do, a spread of 0.62 eV. The first polarisation lies along b and the last at 20° from c, 90° apart.", "Up to 13 eV, the mean ε₂, smoothed by 0.1 eV, has peaks of 2.0 at 7.0 eV, 4.3 at 8.5 eV, 3.4 at 9.6 eV and 2.2 at 11.2 eV.", "The remaining notes are on the crystal's structure and ground state.", "The crystal lies 53 meV per atom above another structure of this formula, a measured one (COD 1533107) in space group P2_12_12_1, whose strongest bonds, judged by their lengths, form chains."]}, "run_times": {"this_property": ["HSE06 single point with band energies (10 atoms, 36 k-points, bands at 2 k-points): 11 s on 16 vCPUs (Intel Xeon).", "r²SCAN+rVV10 single point with independent-particle optics (10 atoms, 120 k-points, 60-point k-mesh for the optics, 78 bands, k·p interpolation between the k-points): 48 s on 4 vCPUs (Intel Xeon).", "r²SCAN+rVV10 single point with independent-particle optics (10 atoms, 120 k-points, 1 k-point for the optics, 21 empty bands): 32 s on 4 vCPUs (Intel Xeon).", "Together these used 8.3 vCPU-minutes."]}}